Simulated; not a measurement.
{"material": "amorphous Sn₇₂Al₂₈ oxide", "nominal_atomic_percent": {"Al": 9.79, "O": 65.03, "Sn": 25.17}, "how_its_cells_were_made": "The learned potential PET-MAD-S 1.6 cooled 6 melts of about 102 atoms (starting temperature 3300 to 3900 K) at 73 to 86 K/ps, with its pressure corrected to DFT's, to 45% of their starting temperature, and then to 300 K in a few ps. VASP, in r²SCAN+rVV10 without spin, then relaxed each glass's atoms and volume at 0 K. Springs kept the hot anions from pairing. So fast a quench leaves more disorder than a real glass has, and the composition may really crystallise or unmix.", "cell": "Number 6 of 6. One cell's values scatter about the glass's.", "atoms_in_the_cell": {"Al": 10, "O": 67, "Sn": 26}, "structure": {"method": "A learned potential's quench, last relaxed in r²SCAN+rVV10 by our DFT code.", "cubic_cell_side_angstrom": 10.776, "positions_angstrom": {"Al": [[10.76, 0.01, 4.87], [3.86, 10.52, 1.99], [7.88, 1.03, 4.63], [6.49, 0.7, 9.41], [9.07, 9.41, 2.5], [8.09, 6.7, 2.64], [2.04, 5.0, 3.87], [10.52, 3.04, 5.55], [2.86, 9.53, 4.78], [0.04, 6.73, 2.13]], "O": [[8.81, 5.53, 3.87], [5.49, 4.45, 4.27], [9.68, 3.01, 1.87], [10.57, 1.14, 9.89], [3.27, 6.12, 2.92], [7.84, 10.5, 3.37], [9.13, 0.04, 5.62], [2.45, 5.12, 7.98], [1.2, 5.77, 1.04], [9.98, 9.76, 0.89], [7.85, 0.09, 8.39], [7.82, 0.93, 0.01], [4.73, 3.24, 7.21], [1.98, 3.48, 10.28], [5.27, 7.07, 6.25], [9.32, 6.41, 1.19], [2.13, 3.65, 2.71], [6.56, 9.71, 5.66], [3.64, 2.37, 4.9], [0.61, 7.09, 6.42], [6.57, 7.16, 3.9], [6.18, 1.55, 4.98], [8.75, 2.62, 4.8], [4.57, 8.42, 8.95], [7.54, 2.8, 8.21], [4.83, 7.18, 1.03], [6.93, 2.58, 2.78], [8.58, 7.6, 6.02], [5.64, 5.71, 8.26], [2.93, 1.22, 9.88], [4.61, 3.89, 1.67], [5.36, 9.69, 2.12], [7.57, 8.4, 1.95], [2.99, 9.59, 0.7], [1.27, 3.92, 5.18], [8.18, 8.79, 10.12], [7.23, 4.04, 10.63], [5.18, 0.22, 7.98], [2.71, 6.77, 9.96], [8.4, 5.77, 8.45], [10.38, 2.37, 7.21], [1.41, 1.15, 1.37], [7.31, 4.71, 6.22], [6.89, 6.73, 10.53], [10.01, 9.4, 8.04], [6.89, 8.35, 7.84], [0.01, 6.97, 9.43], [4.22, 1.44, 1.86], [10.58, 4.0, 9.2], [3.04, 8.05, 6.99], [2.61, 10.27, 3.21], [0.34, 1.69, 4.45], [7.05, 5.29, 2.25], [9.56, 7.79, 3.25], [4.52, 4.54, 10.09], [9.91, 4.68, 6.14], [3.9, 10.41, 5.9], [5.48, 2.11, 9.89], [0.61, 6.01, 3.67], [2.33, 2.09, 7.34], [5.54, 10.27, 10.39], [1.23, 9.76, 5.6], [1.79, 9.86, 8.78], [4.22, 8.43, 4.3], [10.51, 10.24, 3.24], [1.25, 8.08, 1.94], [3.22, 5.39, 5.26]], "Sn": [[2.83, 7.06, 1.2], [8.9, 6.89, 10.07], [3.58, 10.15, 9.56], [9.11, 3.93, 7.8], [7.1, 6.5, 7.02], [4.7, 1.41, 6.36], [6.29, 9.12, 3.74], [3.81, 6.6, 8.25], [1.19, 5.35, 9.81], [7.49, 4.14, 4.27], [1.07, 8.67, 7.42], [0.64, 2.44, 2.58], [5.07, 9.04, 6.97], [7.96, 2.63, 1.03], [8.3, 9.48, 6.92], [6.3, 8.57, 0.35], [9.32, 10.46, 9.81], [5.93, 3.77, 8.79], [3.76, 2.73, 0.18], [1.06, 10.04, 1.71], [2.83, 3.8, 6.43], [10.06, 6.47, 5.15], [4.86, 2.74, 3.32], [4.7, 6.41, 4.37], [1.07, 2.18, 8.88], [5.8, 5.3, 0.75]]}}, "density": {"method": "The volume that VASP's r²SCAN+rVV10 gave after the learned potential's quench.", "known_error": "It was 4% from the measured density (root mean square) in 45 oxide glasses and dense films.", "g_per_cm3": 5.88}, "thermal_conductivity": {"method": "Calculated by the harmonic theory of Allen and Feldman, in r²SCAN+rVV10 without spin, by our plane-wave PAW DFT code. That relaxed the cell's atoms again at its volume, to 0.003 eV/Å, and found its force constants by perturbation theory, at 500 eV and Γ. They were interpolated to 4×4×4 wavevectors, with the long-ranged forces of the Born charges. A mode's diffusivity sums its couplings to the others by the heat flux, and we gave that sum's delta function a Gaussian's standard deviation of 1.2 meV, which is four spacings of the lower half of the modes. The modes have Bose–Einstein statistics, and the structure is frozen at every temperature. Anharmonicity, the long free paths of sound waves, any electrons' heat and a film's interfaces are left out.", "known_error": "It usually reads low, and it failed its check on films. For about 55 bulk oxide glasses at room temperature, it gave a median 0.8 of the measured value, and 0.65 to 1.1 for eight in ten. About a quarter of those were measured as diffusivities, which we multiplied by our own heat capacities. For 19 oxide and nitride films the median was 0.8 too, but that range was 0.5 to 1.6, and it predicted the changes between one laboratory's films no better than assuming none. In–Zn and In–Ga–Zn oxides read 0.45 to 0.75, and no oxide of Hf or Zr could be checked. Other temperatures are nearly unchecked, and the cold values can be much lower still, as Si₃N₄'s was at 100 K.", "cautions": ["Some of these results are doubtful; see the notes after them."], "at_300_k_w_per_m_k": 0.878, "along_x_y_and_z_at_300_k_w_per_m_k": [0.971, 0.843, 0.818], "by_temperature_w_per_m_k": {"100 K": 0.437, "150 K": 0.603, "200 K": 0.725, "250 K": 0.813, "300 K": 0.878, "400 K": 0.959, "500 K": 1.0, "600 K": 1.03}, "notes_on_the_results": {"cautions": ["In this cell, some interpolated modes away from Γ are imaginary, and are left out."]}}, "dielectric_response": {"method": "Perturbation theory in r²SCAN+rVV10 by our DFT code, on a shifted 2×2×2 mesh, with the ions' part from the harmonic modes at Γ. One soft mode can dominate that part in a cell.", "known_error": "These weren't themselves checked against measurements. In 356 oxide cells both constants were a median 2% above those of a method in VASP, whose static constant erred by about 25% against measured oxides. That one was 1.6 to 1.8 times too high for five of nine films with much La or Zr, and only 0.4 to 0.6 of the four highest measured constants, those of Nb₂O₅, SrTa₂O₆, LaLuO₃ and a bismuth borate.", "electronic_dielectric_constant": 3.99, "static_dielectric_constant": 13.2, "mean_born_charges_e": {"Al": 2.98, "O": -2.02, "Sn": 4.07}}, "run_times": ["r²SCAN+rVV10 relaxation, perturbation theory with a field and Allen–Feldman sums in our DFT code (103 atoms): 504 s on 16 vCPUs (AMD EPYC)."]}